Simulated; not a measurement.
{"formula": "SrRh2Sb2", "space_group": "C2/m", "property": "relaxed structure and formation energy", "method": {"name": "r²SCAN", "program": "dft", "known_error": "On compounds other than oxides and halides in our tests, it missed measured formation enthalpies by 0.06 eV per atom and volumes by 1.6% on average. Its competing phases and elements may have used any of our builds. Put on one zero, their energies agreed within 0.13 meV per atom in nine of ten, but about one magnetic run in fifty ended in another state."}, "notes": ["A learned potential took the relaxation's first steps, and DFT finished it. No distortion of lower symmetry was looked for, except any that an order of spins or orbitals brings, so the crystal may be unstable against one.", "The values with spin–orbit coupling rest on a further run, with no atom moved. All the others leave it out.", "The hull is built from a list of measured and predicted phases of these elements, in the same method. Most of those were relaxed by a learned potential and then loosely by DFT, which in a few left the potential's cell as it was.", "In our tests the cohesive energies of 22 transition metals missed by 0.4 eV per atom on average, and a compound carries its elements' errors in proportion.", "The states at the Fermi level are averaged over about 0.1 eV.", "The formation energy is relative to fcc Sr (ferromagnetic in r²SCAN, unlike the real metal; the moments lower that metal by about 8 meV per Sr atom), fcc Rh and rhombohedral Sb."], "values": {"formation_energy_eV_per_atom": -0.774, "energy_above_hull_meV_per_atom": 11, "cohesive_energy_eV_per_atom": 4.33, "band_gap_eV": 0.0, "states_at_fermi_level_per_eV_per_atom": 0.37, "unenhanced_sommerfeld_coefficient_mJ_per_K2_per_mol_of_atoms": 0.87, "density_g_per_cm3": 7.71, "volume_Å3_per_atom": 23.14, "magnetic_order": "none", "formation_energy_with_spin_orbit_eV_per_atom": -0.769, "band_gap_with_spin_orbit_eV": 0.0, "states_at_fermi_level_with_spin_orbit_per_eV_per_atom": 0.37, "dimensions_of_bonding": 3, "is_polar": false, "nearest_neighbours_Å": {"Rh–Sb": 2.59, "Sr–Rh": 3.35}, "neighbours": {"Sr": "8 Rh (4 at 3.35 and 4 at 3.77 Å) and 10 Sb at 3.35 to 3.90 Å", "Rh": "4 Sb (2 at 2.59 and 2 at 2.63 Å), 3 Rh (1 at 3.03 and 2 at 3.09 Å) and 4 Sr (2 at 3.35 and 2 at 3.77 Å)", "Sb": "4 Rh (2 at 2.59 and 2 at 2.63 Å), 2 Sb at 3.18 and 3.30 Å and 5 Sr at 3.35 to 3.90 Å"}, "lowest_mixture_of_other_formulas": [{"formula": "SrRh6Sb4", "space_group": "P-6m2", "share_of_atoms": 0.629, "formation_energy_eV_per_atom": -0.602, "structure_is_by_analogy": true}, {"formula": "Sr5Sb4", "space_group": "Cmce", "share_of_atoms": 0.257, "formation_energy_eV_per_atom": -1.251, "structure_is_by_analogy": true}, {"formula": "RhSb", "space_group": "Pnma", "share_of_atoms": 0.114, "formation_energy_eV_per_atom": -0.524, "structure_is_from": "the Materials Project"}], "energy_above_that_mixture_meV_per_atom": -14}, "structure": {"cell": {"a": 6.078, "b": 7.132, "c": 5.969, "beta": 116.57}, "sites": [["Sr", "2a", 0, 0, 0], ["Rh", "4h", 0, 0.2125, 0.5], ["Sb", "4i", 0.384, 0, 0.7028]], "relaxed_in": "r²SCAN", "before_relaxation": {"source": "a calculated one from the Alexandria database", "space_group": "C2/m", "cell": {"a": 6.12, "b": 7.202, "c": 5.984, "beta": 116.66}, "sites": [["Sr", "2a", 0, 0, 0], ["Rh", "4h", 0, 0.2132, 0.5], ["Sb", "4i", 0.3841, 0, 0.704]]}}, "notes_on_the_results": {"notes": ["The crystal lies 11 meV per atom above another structure of this formula, one from OQMD in space group P4/nmm. That structure has a formation energy of −0.785 eV per atom and 22.1 Å³ per atom, and is listed with 10 atoms in its primitive cell. On its own mesh of k-points, that structure's gap is zero in r²SCAN (a full calculation may find another magnetic order, and a gap that differs by about 1 eV).", "No lower state came from starting with parallel spins."]}, "run_times": {"relaxation_and_ground_state": ["The learned potential PET-MAD, first guess at the structure, which DFT may not use (5 atoms): 11 s on 4 vCPUs (AMD EPYC).", "r²SCAN single point, 5 runs (5 atoms): from 9 s (100 k-points, spin-polarised) to 21 s (768 k-points) on 4 vCPUs (AMD EPYC), summing to 72 s.", "r²SCAN relaxation (5 atoms, 360 k-points, 6 steps): 9 s on 16 vCPUs (AMD EPYC).", "r²SCAN single point with band energies (5 atoms, 384 k-points, bands at 602 k-points): 15 s on 16 vCPUs (AMD EPYC).", "r²SCAN single point with density of states (5 atoms, 180 k-points, 1,440-point k-mesh for the density of states): 10 s on 16 vCPUs (AMD EPYC).", "r²SCAN+SOC single point with density of states (5 atoms, 180 k-points, 1,440-point k-mesh for the density of states): 26 s on 16 vCPUs (AMD EPYC).", "Together these used 22 vCPU-minutes."]}}